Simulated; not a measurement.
{"formula": "K2LiVBr6", "space_group": "C2/m", "property": "Bader charges", "method": {"name": "r²SCAN+U+rVV10 (U = 1 eV on V), with Bader's analysis of the density", "program": "our DFT code", "known_error": "In our tests on over 100 crystals, our DFT code's and VASP's mean charges of an element differed by 0.01 e in the median, and by about 0.3 e at most, in perchlorates, where our DFT code's match a calculation with all the electrons."}, "notes": ["A Bader charge is not an oxidation state: in a salt it's usually smaller, and in an alloy it also counts how the atoms share the space.", "Our own script averages the atoms' charges, and gives any maximum of the density on a bond between two like atoms of a non-metal or metalloid to those atoms.", "The remaining notes are on the crystal's structure and ground state.", "In our tests on five chlorides and bromides, the gap in r²SCAN with a U was up to 1.5 eV too narrow.", "r²SCAN+U+rVV10 can choose the wrong magnetic order, or give one to a crystal that really has none.", "With a U, an order of the d orbitals can distort a crystal far more than it really does."], "structure": {"cell": {"a": 12.354, "b": 7.257, "c": 6.465, "beta": 100.97}, "sites": [["K", "4i", 0.3319, 0, 0.2686], ["Li", "2a", 0, 0, 0], ["V", "2c", 0, 0, 0.5], ["Br", "4i", 0.1684, 0, 0.8029], ["Br", "8j", 0.0854, 0.2453, 0.3004]], "relaxed_in": "r²SCAN+U+rVV10 (U = 1 eV on V)", "starting_structure": "a calculated one, made by putting other elements into a structure from the Materials Project or the Crystallography Open Database and relaxing it with the learned potential PET-OMat"}, "values": {"mean_charges_e": {"K": 0.87, "Li": 0.9, "V": 1.63, "Br": -0.71}, "mean_basin_volumes_Å3": {"K": 22.7, "Li": 3.7, "V": 10.2, "Br": 37.3}}, "ground_state": {"method": "r²SCAN+U+rVV10", "program": "our DFT code", "energy_above_hull_meV_per_atom": 0, "magnetic_order": "antiferromagnetic"}, "notes_on_the_results": {"notes": ["The remaining notes are on the crystal's structure and ground state.", "The crystal's relaxation began in space group P-3m1 with 10 atoms in the primitive cell, and didn't keep that symmetry."]}, "run_times": {"this_property": ["Our DFT code, r²SCAN+U+rVV10 single point with Bader charges (20 atoms, 72 k-points, spin-polarised): 66 s on 16 vCPUs (Intel Xeon)."]}}